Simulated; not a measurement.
{"formula": "FePt12Zn3", "space_group": "P4/mmm", "property": "Bader charges", "method": {"name": "r²SCAN, with Bader's analysis of the density", "program": "our DFT code", "known_error": "In our tests on over 100 crystals, our DFT code's and VASP's mean charges of an element differed by 0.01 e in the median, and by about 0.3 e at most, in perchlorates, where our DFT code's match a calculation with all the electrons."}, "notes": ["Sites are numbered by element in the order of the structure's list, and are given only where an element's atoms differ by 0.05 e or more.", "A Bader charge is not an oxidation state: in a salt it's usually smaller, and in an alloy it also counts how the atoms share the space.", "Our own script averages the atoms' charges, and gives any maximum of the density on a bond between two like atoms of a non-metal or metalloid to those atoms.", "Electrons between the atoms, as in an electride, count as an atom's unless the density has a maximum there.", "The values leave out spin–orbit coupling.", "The remaining notes are on the crystal's structure and ground state.", "r²SCAN can give a metal moments that are too large, or that the real one lacks, and can choose the wrong order."], "caution": "The crystal's structure or ground state is in some doubt; see the notes after the results.", "structure": {"cell": {"a": 3.897, "c": 15.532}, "sites": [["Fe", "1a", 0, 0, 0], ["Pt", "1c", 0.5, 0.5, 0], ["Pt", "1d", 0.5, 0.5, 0.5], ["Pt", "2h", 0.5, 0.5, 0.249], ["Pt", "4i", 0, 0.5, 0.123], ["Pt", "4i", 0, 0.5, 0.3747], ["Zn", "1b", 0, 0, 0.5], ["Zn", "2g", 0, 0, 0.2505]], "relaxed_in": "r²SCAN", "starting_structure": "a calculated one from the Alexandria database"}, "values": {"mean_charges_e": {"Fe": 1.06, "Pt": -0.29, "Zn": 0.81}, "charges_of_unlike_sites_e": {"Pt1": -0.32, "Pt2": -0.27, "Pt3": -0.28, "Pt4": -0.31, "Pt5": -0.27}, "mean_basin_volumes_Å3": {"Fe": 9.4, "Pt": 16.4, "Zn": 9.7}}, "ground_state": {"method": "r²SCAN", "program": "our DFT code", "energy_above_hull_meV_per_atom": 0, "magnetic_order": "antiferromagnetic", "kind_of_order_is_decided_in_this_method": false}, "notes_on_the_results": {"notes": ["The remaining notes are on the crystal's structure and ground state.", "The magnetic order is undecided, since the lowest states are too close to rank with confidence."]}, "run_times": {"this_property": ["Our DFT code, r²SCAN single point with Bader charges (32 atoms, 576 k-points, spin-polarised): 4.6 min on 16 vCPUs (Intel Xeon)."]}}